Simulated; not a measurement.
{"formula": "La3Pd4P4", "space_group": "Immm", "property": "orbital make-up of the electronic states", "method": {"name": "r²SCAN, with Löwdin's projections of the states", "program": "our DFT code", "known_error": "In our tests on 61 crystals, our DFT code and VASP agreed within 0.05 eV on a centre and 1 point on a share nine times in ten, but another choice of orbitals often changes a share by 10 to 60% of itself, and typically moves a centre by 0.1 eV, or by 0.3 for an early metal's d and 0.7 for a metal's p."}, "notes": ["Our DFT code projects the states on free atoms' orbitals, made orthogonal by Löwdin's method, and our own script averages over energy, so counts and shares are approximate.", "A shell's centre is the mean energy of the middle 80% of its filled states, over all its element's atoms, and its marks are the means around their 10% and 90% points. Its count includes its share of the bonds, so a formally empty shell has one too.", "Energies are from the Fermi level, and states are counted down to −12 eV, or −17 for La 5d and P 3p. A shell may have gaps between its marks, so its centre is a mean and needn't be a level. Weight in a distant band can pull a mark far out, and the centre too.", "Densities of states are of both spins, and are converged to about 5%, except beside narrow peaks and in dips. Those at the Fermi level are averaged over about 0.1 eV, so beside a steep edge they take in its tail.", "The rest of the states lies in shells that aren't named, such as most elements' outer s, or in no orbital, as between the atoms. Most metals' empty p shells aren't projected on, so their neighbours' counts and shares take in part of that weight.", "The d shell of La is wide enough to take in part of the neighbours' states, so its weight in the filled states and at the Fermi level can be too high.", "The f shell of La is empty in the free atom, so its count is mixed in from other states, and its weight in the filled states and at the Fermi level depends much on the projection."], "structure": {"cell": {"a": 4.201, "b": 4.19, "c": 24.479}, "sites": [["La", "2a", 0, 0, 0], ["La", "4j", 0.5, 0, 0.3504], ["Pd", "4i", 0, 0, 0.2506], ["Pd", "4j", 0.5, 0, 0.0949], ["P", "4i", 0, 0, 0.4528], ["P", "4j", 0.5, 0, 0.1929]], "relaxed_in": "r²SCAN", "starting_structure": "a calculated one from the Alexandria database"}, "values": {"filled_shells": {"La 5d": {"electrons_per_atom": 2.1, "centre_eV": -2.82, "lower_mark_eV": null, "upper_mark_eV": -0.4}, "La 4f": {"electrons_per_atom": 0.2, "centre_eV": -2.25, "lower_mark_eV": -5.4, "upper_mark_eV": -0.3}, "Pd 4d": {"electrons_per_atom": 9.2, "centre_eV": -3.58, "lower_mark_eV": -5.4, "upper_mark_eV": -1.6}, "P 3p": {"electrons_per_atom": 3.7, "centre_eV": -3.84, "lower_mark_eV": -5.9, "upper_mark_eV": -0.9}}, "states_at_the_fermi_level_per_eV_per_atom": 0.34, "mean_states_per_eV_per_atom_in_ranges_from_the_fermi_level": {"−1.5 to 0 eV": 0.54, "−0.3 to 0 eV": 0.53, "0 to 0.3 eV": 0.34, "0 to 1.5 eV": 0.38}, "shares_at_the_fermi_level_percent": {"La 5d": 33, "Pd 4d": 27, "P 3p": 26, "La 4f": 5, "the rest": 9}, "states_at_the_fermi_level_per_eV_per_atom_of_its_element": {"La 5d": 0.42, "La 4f": 0.059, "Pd 4d": 0.25, "P 3p": 0.24}}, "ground_state": {"method": "r²SCAN", "program": "our DFT code", "energy_above_hull_meV_per_atom": 39, "magnetic_order": "none"}, "notes_on_the_results": {"notes": ["Part of La 5d lies far down, among the s bands, which pull its lower mark down to −8.2 eV, so that isn't given as a value.", "Within 1.5 eV of the Fermi level the density of states, per eV and atom and averaged over about 0.1 eV, is highest (0.71) at −0.50 eV. Within 1.5 eV of the Fermi level it is lowest (0.23) at +0.45 eV."]}, "run_times": {"this_property": ["Our DFT code, r²SCAN single point with density of states (11 atoms, 9×9×9 k-mesh, 16×16×16 k-mesh for the density of states): 50 s on 16 vCPUs (AMD EPYC)."]}}